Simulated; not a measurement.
{"formula": "La2Ni2Ga", "space_group": "Immm", "property": "Bader charges", "method": {"name": "r²SCAN, with Bader's analysis of the density", "program": "our DFT code", "known_error": "In our tests on over 100 crystals, our DFT code's and VASP's mean charges of an element differed by 0.01 e in the median, and by about 0.3 e at most, in perchlorates, where our DFT code's match a calculation with all the electrons."}, "notes": ["A Bader charge is not an oxidation state: in a salt it's usually smaller, and in an alloy it also counts how the atoms share the space.", "Our own script averages the atoms' charges, and gives any maximum of the density on a bond between two like atoms of a non-metal or metalloid to those atoms.", "Electrons between the atoms, as in an electride, count as an atom's unless the density has a maximum there."], "caution": "The crystal's structure or ground state is in some doubt; see the notes after the results.", "values": {"mean_charges_e": {"La": 1.18, "Ni": -0.83, "Ga": -0.7}, "mean_basin_volumes_Å3": {"La": 22.6, "Ni": 18.0, "Ga": 21.2}}, "structure": {"cell": {"a": 4.353, "b": 5.474, "c": 8.588}, "sites": [["La", "4i", 0, 0, 0.2997], ["Ni", "4g", 0, 0.2544, 0], ["Ga", "2b", 0, 0.5, 0.5]], "relaxed_in": "r²SCAN", "starting_structure": "a calculated one from the Alexandria database"}, "ground_state": {"method": "r²SCAN", "program": "our DFT code", "energy_above_hull_meV_per_atom": 24, "magnetic_order": "none"}, "notes_on_the_results": {"notes": ["The remaining notes are on the crystal's structure and ground state.", "Another structure of this formula, one from Alexandria in space group C2/c, lies 11 meV per atom below the crystal."]}, "run_times": {"this_property": ["Our DFT code, r²SCAN single point with Bader charges (5 atoms, 864 k-points): 23 s on 4 vCPUs (AMD EPYC)."]}}